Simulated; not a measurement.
{"formula": "InSb", "space_group": "F-43m", "property": "pair of antisites", "of": {"defect": "In and Sb on each other's sites", "charge": 0}, "method": {"name": "r²SCAN+rVV10 supercell, relaxed in a fixed cell", "program": "dft", "known_error": "It wasn't checked against measurement; in seven tests a larger cell changed it by up to 0.34 eV, and may change it by more where the two atoms aren't neighbours or leave their sites."}, "notes": ["Two nearby atoms of unlike elements, from among In and Sb, were exchanged in a supercell of 64 atoms that repeats every 13.0 Å, and all atoms were relaxed in the fixed cell.", "Only the neutral defect was calculated, though in a crystal with a gap a charged one may cost less.", "The values leave out spin–orbit coupling.", "The remaining notes are on the crystal's structure and ground state.", "With spin–orbit coupling a gap in r²SCAN+rVV10 is usually too narrow, so it needn't be nearer the real one than the gap without."], "caution": "The crystal's structure or ground state is in some doubt; see the notes after the results.", "values": {"energy_to_exchange_two_nearby_atoms_eV": 1.78}, "structure": {"cell": {"a": 6.522}, "sites": [["In", "4a", 0, 0, 0], ["Sb", "4c", 0.25, 0.25, 0.25]], "relaxed_in": "r²SCAN+rVV10", "starting_structure": "a measured one from the Crystallography Open Database"}, "ground_state": {"method": "r²SCAN+rVV10", "program": "dft", "energy_above_hull_meV_per_atom": 0, "magnetic_order": "none"}, "notes_on_the_results": {"notes": ["The pair is In–Sb (2.82 Å), whose exchange takes 1.78 eV.", "The mean distance to the atoms that were nearest to each site goes from 2.82 to 2.87 Å with Sb on In's site and from 2.82 to 2.78 Å with In on Sb's site.", "The crystal's gap in r²SCAN+rVV10 is 0.11 eV, and the swap leaves no level deep in it, and no free electrons or holes. In so small a cell, the swap's energy can lie 0.5 eV from a lone one's.", "A learned potential (PET-OMat) gave DFT its first guess, and found no other low minimum by pushing the atoms around this pair, leaving aside any in which it goes back.", "The remaining notes are on the crystal's structure and ground state.", "In r²SCAN+rVV10, a gap as narrow as this crystal's is often half the real one, or less."]}, "run_times": {"this_property": ["The learned potential PET-OMat, relaxations of a supercell with an antisite pair (64 atoms, 1 defect position): 27 s on 16 vCPUs (AMD EPYC).", "r²SCAN+rVV10 relaxation in a fixed cell, 2 runs (64 atoms, 4 k-points): 2.8 min (3 steps) and 3.2 min (5 steps) on 16 vCPUs (AMD EPYC).", "r²SCAN+rVV10 single point, 3 runs (64 atoms): from 1.7 min to 1.8 min (both of those: 4 k-points, spin-polarised) on 16 vCPUs (AMD EPYC), summing to 5.2 min.", "r²SCAN+rVV10 single point, 2 runs (2 atoms): 4 s (864 k-points) and 4 s (128 k-points) on 4 vCPUs.", "Together these used 3.1 vCPU-hours.", "Its runs, timed or not, include those on the perfect crystal."]}}